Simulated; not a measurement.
{"material": "amorphous SiO₂/largely crystalline HfO₂ with an oxide layer of 75% Ce and 25% Sc", "family": "dipole layers between amorphous silica and largely crystalline hafnia", "design": {"dopant": "Ce", "codopant": "Sc", "share": 25}, "added_cations_1e14_per_cm2": {"Ce": 5.44, "Sc": 1.81}, "method": "Learned potentials made this structure. NEP89 quenched the two films, and PET-MAD relaxed them, and then, with every mass set to 25 u, melted the middle of the stack at 5000 K, held it at 3200 K for 4.5 ps, cooled it to 1400 K in 9 ps and then to 100 K, and relaxed it. r²SCAN at 500 eV (PAW, Γ point, dipole correction) then relaxed it for up to 12 steps, towards 0.12 eV/Å. Atoms tagged 0 stayed where the potentials put them, and those tagged 2 moved as one body. The undoped stacks' and crystalline oxides' values were calculated beforehand in the DFT code, with the same PAW files. A threshold shift is the vacuum step of a blank, which is the same stack with a layer of HfO₂, less this stack's.", "check_against_measurements": "This method missed its check: for six elements, differences between mean shifts were 0.32 V off, where 0.25 was allowed and predicting no change gives 0.44. That supports a large change's direction, and not its size. The other quantities are unchecked. No measured shift was compared for Ce. Measured with Sc alone, in other stacks: −0.05 V for a whole film of its oxide, with fixed charge taken out (Adachi et al., ECS Transactions 11(4), 157, 2007).", "limits": "There is no silicon channel, gate metal or fixed charge, and the layer was put at the interface by hand. The potentials have no explicit long-range electrostatics. PET-MAD's energies favour large dipoles more than r²SCAN's do, so it probably exaggerates differences between layers. The slab's free faces can set its gap. The melt's height is fixed by an assumed volume for each oxide, which the added thickness mostly repeats.", "note": "This is one small glass. Its step scatters from glass to glass by 0.6 to 1.2 V, depending on the layer, so only the mean of many is a prediction. A state's shares are as the DFT code divides it among the atoms, and another division would give other shares.", "zero_of_the_shifts": "The blank only adds HfO₂ to HfO₂, which should shift nothing, yet its vacuum step lies 0.26 ± 0.05 V from that of the stack with no layer, for an unknown cause. So the zero of these shifts is unsure by about that much, and those from the blank were mostly more negative than the measured ones.", "threshold_shift_of_all_cells_V": {"mean": -0.376, "standard_error": 0.057, "cells": 125, "mean_from_the_stack_with_no_layer": -0.111}, "r2SCAN": {"vacuum_step_hafnia_less_silica_eV": -1.244, "slab_gap_eV": 1.853, "highest_filled_state_shares": {"O": 0.88, "Si": 0.01, "Hf": 0.01, "Ce": 0.1, "Sc": 0.0}, "lowest_empty_state_shares": {"O": 0.06, "Si": 0.0, "Hf": 0.0, "Ce": 0.94, "Sc": 0.0}, "threshold_shift_V": -0.373, "largest_force_left_eV_per_angstrom": 0.12, "dopants": {"Ce": {"effective_coordination_number": 5.1, "oxygen_bond_angstrom": 2.219, "share_of_its_oxygens_on_Si": 0.23, "share_of_its_oxygens_on_Hf": 0.77}, "Sc": {"effective_coordination_number": 4.9, "oxygen_bond_angstrom": 2.048, "share_of_its_oxygens_on_Si": 0.11, "share_of_its_oxygens_on_Hf": 0.89}}, "Si_O_Si_bridges": 44, "oxygens_on_one_Si": 8, "O_O_bonds": 0}, "structure_from_the_learned_potentials": {"cell_angstrom": [10.5, 10.5, 29.0], "elements": "O O O O Si O Si O O O O O Si O O Si Si Si O Si Si O O O Si O Si O O Si O O O Si O O O O O Si Si O O Si O O O O O Si Si O O O O O O Si Si O Si O O O Si Si O O Si O O Si O O Hf Hf O O O O O O O O O Hf Hf O Hf O Hf Hf Hf Hf O O Hf O Hf O O O O O O O O Hf Hf O Hf Hf Hf O O O Hf O O O O O O Hf O Hf O O O O O O Hf Hf O O O Hf O O O O Hf Hf Ce O Ce O O Ce O O O O O O Ce Ce Ce O O O Sc Sc O O O", "tags": "10110000110111101011100100001110110111110001000101110100000011100101001011211212112221121211122221221211121222221122222121121111121221211112221211111111111111111111111", "positions_angstrom": [[4.585, 7.949, 10.113], [8.443, 6.073, 7.626], [6.647, 6.092, 11.808], [4.808, 5.377, 10.037], [9.724, 2.888, 8.107], [2.887, 0.908, 7.812], [4.263, 3.494, 6.78], [10.034, 6.24, 5.616], [1.068, 9.011, 9.788], [5.25, 4.038, 14.447], [4.219, 4.968, 6.113], [9.306, 6.491, 10.176], [3.634, 1.769, 9.011], [5.809, 3.679, 11.759], [8.236, 7.977, 12.274], [7.697, 0.242, 5.637], [2.291, 2.172, 11.889], [8.454, 5.959, 5.993], [4.851, 10.296, 11.372], [4.95, 3.187, 13.101], [6.816, 7.301, 12.859], [3.634, 6.554, 7.975], [2.22, 6.694, 5.81], [9.73, 0.402, 11.245], [1.938, 1.7, 6.725], [7.77, 4.581, 5.403], [6.352, 8.117, 5.897], [4.83, 7.526, 5.752], [7.403, 4.724, 9.716], [5.951, 0.4, 10.364], [7.182, 1.159, 11.113], [3.028, 2.708, 6.024], [8.931, 8.873, 8.842], [8.776, 5.41, 9.082], [8.655, 2.882, 6.92], [9.081, 1.96, 9.27], [2.647, 6.954, 18.148], [5.45, 8.206, 12.669], [2.801, 1.789, 10.377], [8.779, 1.61, 10.8], [7.491, 9.409, 8.28], [9.236, 10.458, 5.194], [0.541, 7.594, 7.711], [1.675, 7.987, 10.904], [6.641, 9.567, 5.165], [3.904, 3.24, 8.372], [10.012, 4.357, 8.742], [6.677, 9.7, 9.607], [6.643, 8.289, 7.48], [3.857, 6.594, 9.565], [6.179, 4.94, 10.808], [2.827, 8.661, 11.856], [7.672, 0.173, 7.271], [9.544, 5.762, 12.736], [0.144, 10.117, 7.478], [0.609, 8.67, 5.31], [5.844, 3.1, 6.609], [0.024, 8.908, 8.559], [0.727, 7.261, 6.111], [7.322, 1.73, 5.085], [9.421, 6.975, 11.734], [1.949, 0.847, 12.777], [2.357, 6.658, 10.257], [1.306, 0.767, 5.553], [0.179, 10.134, 5.848], [4.437, 8.747, 11.526], [0.671, 2.4, 7.526], [8.717, 2.798, 11.895], [3.73, 6.478, 6.377], [7.495, 7.1, 5.351], [5.15, 1.263, 9.283], [7.357, 3.101, 5.991], [7.888, 5.74, 16.888], [0.114, 10.183, 15.203], [7.434, 7.063, 23.487], [3.766, 5.294, 18.586], [2.33, 8.703, 19.921], [8.582, 1.814, 23.915], [5.048, 1.95, 20.117], [8.908, 3.565, 22.102], [7.66, 1.872, 19.997], [2.353, 5.327, 20.07], [3.332, 5.31, 23.912], [0.934, 3.561, 21.909], [0.895, 8.813, 23.868], [1.322, 0.022, 19.834], [1.242, 3.576, 19.818], [8.583, 8.812, 23.915], [6.455, 3.535, 19.703], [6.183, 3.566, 21.902], [8.441, 10.475, 15.871], [7.567, 1.833, 13.448], [1.157, 7.033, 19.78], [7.434, 3.564, 23.488], [3.338, 8.817, 23.911], [6.142, 8.815, 23.856], [4.774, 8.816, 22.382], [2.651, 3.643, 18.203], [10.026, 8.814, 22.393], [3.337, 1.814, 23.911], [5.216, 0.311, 17.967], [3.653, 3.564, 22.094], [3.425, 1.632, 16.312], [5.222, 3.714, 18.037], [10.226, 6.952, 18.32], [3.658, 7.064, 22.102], [7.572, 5.375, 19.761], [4.773, 1.816, 22.381], [7.437, 0.062, 23.488], [0.893, 1.815, 23.87], [10.025, 1.815, 22.394], [2.187, 3.562, 23.492], [3.747, 1.844, 18.401], [10.295, 5.264, 20.269], [8.906, 7.067, 22.097], [6.137, 5.315, 23.859], [2.187, 7.064, 23.492], [6.184, 7.062, 21.9], [0.936, 7.067, 21.908], [5.02, 5.267, 20.213], [3.657, 0.066, 22.095], [2.76, 0.032, 18.364], [8.062, 0.155, 18.014], [2.192, 0.063, 23.493], [3.865, 9.045, 16.332], [6.318, 7.017, 19.79], [1.006, 3.636, 15.141], [2.354, 1.853, 19.967], [5.561, 1.684, 13.343], [0.89, 5.318, 23.86], [6.93, 6.873, 14.387], [8.58, 5.316, 23.911], [4.771, 5.313, 22.384], [3.73, 8.707, 18.308], [6.141, 1.817, 23.855], [5.036, 8.726, 20.108], [0.062, 0.133, 18.303], [9.2, 1.823, 18.559], [10.341, 8.816, 20.268], [8.91, 0.064, 22.102], [0.936, 0.063, 21.912], [6.185, 0.063, 21.902], [9.124, 5.209, 18.448], [10.021, 5.317, 22.387], [1.0, 1.76, 15.801], [8.098, 3.584, 14.346], [0.036, 10.243, 13.103], [0.368, 7.802, 11.882], [7.624, 8.392, 19.311], [4.875, 0.185, 15.577], [3.411, 3.064, 12.683], [7.863, 3.424, 18.094], [10.411, 3.594, 18.269], [9.458, 1.726, 16.496], [6.561, 9.455, 15.755], [8.294, 0.022, 13.806], [6.817, 3.869, 16.005], [10.282, 3.871, 13.324], [6.533, 0.026, 19.608], [5.269, 6.952, 18.053], [1.036, 3.168, 11.751], [8.793, 8.554, 16.498], [9.376, 8.875, 18.417], [7.112, 7.531, 16.211], [10.349, 1.854, 20.273], [6.928, 1.576, 15.56], [10.161, 1.803, 13.883]]}, "structure_after_r2SCAN": {"cell_angstrom": [10.5, 10.5, 29.0], "elements": "O O O O Si O Si O O O O O Si O O Si Si Si O Si Si O O O Si O Si O O Si O O O Si O O O O O Si Si O O Si O O O O O Si Si O O O O O O Si Si O Si O O O Si Si O O Si O O Si O O Hf Hf O O O O O O O O O Hf Hf O Hf O Hf Hf Hf Hf O O Hf O Hf O O O O O O O O Hf Hf O Hf Hf Hf O O O Hf O O O O O O Hf O Hf O O O O O O Hf Hf O O O Hf O O O O Hf Hf Ce O Ce O O Ce O O O O O O Ce Ce Ce O O O Sc Sc O O O", "tags": "10110000110111101011100100001110110111110001000101110100000011100101001011211212112221121211122221221211121222221122222121121111121221211112221211111111111111111111111", "positions_angstrom": [[4.582, 7.931, 10.109], [8.443, 6.073, 7.626], [6.616, 6.106, 11.779], [4.814, 5.346, 10.021], [9.724, 2.888, 8.107], [2.887, 0.908, 7.812], [4.263, 3.494, 6.78], [10.034, 6.24, 5.616], [1.086, 9.0, 9.778], [5.348, 3.96, 14.446], [4.219, 4.968, 6.113], [9.338, 6.491, 10.145], [3.646, 1.766, 9.005], [5.892, 3.653, 11.731], [8.227, 7.998, 12.149], [7.697, 0.242, 5.637], [2.362, 2.229, 11.885], [8.454, 5.959, 5.993], [4.845, 10.298, 11.347], [5.09, 3.126, 13.084], [6.842, 7.324, 12.804], [3.634, 6.554, 7.975], [2.22, 6.694, 5.81], [9.74, 0.396, 11.137], [1.938, 1.7, 6.725], [7.77, 4.581, 5.403], [6.352, 8.117, 5.897], [4.83, 7.526, 5.752], [7.417, 4.729, 9.701], [5.958, 0.399, 10.351], [7.204, 1.144, 11.086], [3.028, 2.708, 6.024], [8.932, 8.872, 8.845], [8.783, 5.41, 9.07], [8.655, 2.882, 6.92], [9.052, 1.935, 9.206], [2.737, 6.701, 18.018], [5.459, 8.222, 12.658], [2.838, 1.753, 10.388], [8.776, 1.607, 10.732], [7.491, 9.409, 8.28], [9.236, 10.458, 5.194], [0.541, 7.594, 7.711], [1.694, 7.961, 10.879], [6.641, 9.567, 5.165], [3.904, 3.24, 8.372], [10.012, 4.357, 8.742], [6.666, 9.684, 9.604], [6.643, 8.289, 7.48], [3.868, 6.569, 9.56], [6.196, 4.931, 10.79], [2.825, 8.667, 11.836], [7.672, 0.173, 7.271], [9.512, 5.806, 12.744], [0.144, 10.117, 7.478], [0.609, 8.67, 5.31], [5.844, 3.1, 6.609], [0.024, 8.908, 8.559], [0.727, 7.261, 6.111], [7.322, 1.73, 5.085], [9.422, 6.978, 11.694], [1.941, 0.97, 12.844], [2.369, 6.625, 10.259], [1.306, 0.767, 5.553], [0.179, 10.134, 5.848], [4.443, 8.746, 11.509], [0.671, 2.4, 7.526], [8.769, 2.82, 11.785], [3.73, 6.478, 6.377], [7.495, 7.1, 5.351], [5.169, 1.267, 9.264], [7.357, 3.101, 5.991], [8.051, 5.587, 16.796], [0.324, 10.117, 15.002], [7.658, 6.876, 23.368], [3.926, 5.105, 18.516], [2.509, 8.45, 19.824], [8.806, 1.626, 23.796], [5.262, 1.776, 20.032], [9.132, 3.377, 21.983], [7.862, 1.669, 19.885], [2.55, 5.137, 20.008], [3.555, 5.122, 23.793], [1.158, 3.373, 21.79], [1.119, 8.625, 23.748], [1.632, -0.163, 19.74], [1.433, 3.397, 19.706], [8.807, 8.624, 23.796], [6.663, 3.351, 19.611], [6.406, 3.378, 21.783], [8.73, 10.374, 15.774], [7.781, 1.758, 13.426], [1.309, 6.818, 19.666], [7.658, 3.376, 23.369], [3.561, 8.629, 23.792], [6.365, 8.627, 23.737], [4.997, 8.628, 22.263], [2.815, 3.484, 18.072], [10.249, 8.626, 22.274], [3.56, 1.626, 23.792], [5.673, 0.661, 17.696], [3.877, 3.376, 21.975], [3.494, 1.41, 16.259], [5.406, 3.585, 17.954], [10.396, 6.758, 18.19], [3.882, 6.876, 21.983], [7.771, 5.183, 19.667], [4.997, 1.628, 22.262], [7.661, -0.126, 23.369], [1.116, 1.627, 23.751], [10.249, 1.627, 22.275], [2.411, 3.374, 23.373], [3.963, 1.74, 18.29], [10.484, 5.088, 20.153], [9.13, 6.879, 21.978], [6.36, 5.127, 23.74], [2.411, 6.876, 23.373], [6.408, 6.874, 21.781], [1.16, 6.879, 21.789], [5.231, 5.07, 20.121], [3.88, -0.121, 21.976], [3.313, -0.185, 18.518], [8.372, -0.038, 17.948], [2.415, -0.125, 23.374], [4.18, 8.929, 16.366], [6.521, 6.818, 19.675], [1.186, 3.572, 14.917], [2.561, 1.71, 19.849], [5.728, 1.641, 13.347], [1.113, 5.13, 23.741], [7.029, 6.913, 14.324], [8.803, 5.129, 23.792], [4.994, 5.125, 22.265], [3.904, 8.359, 18.245], [6.365, 1.629, 23.736], [5.273, 8.541, 19.965], [0.423, -0.05, 18.187], [9.442, 1.651, 18.459], [10.52, 8.615, 20.148], [9.133, -0.124, 21.983], [1.159, -0.125, 21.793], [6.408, -0.125, 21.783], [9.31, 5.034, 18.346], [10.245, 5.129, 22.268], [1.25, 1.684, 15.526], [8.168, 3.607, 14.266], [0.093, 10.186, 12.938], [0.381, 7.781, 11.845], [7.766, 8.116, 18.9], [5.156, 0.092, 15.547], [3.548, 3.024, 12.666], [8.06, 3.24, 17.991], [10.603, 3.446, 18.161], [9.762, 1.566, 16.431], [6.844, 9.38, 15.833], [8.406, -0.137, 13.719], [6.949, 3.761, 15.973], [10.295, 3.888, 13.236], [6.688, -0.105, 19.42], [5.362, 6.707, 18.007], [1.156, 3.278, 11.701], [9.146, 8.44, 16.311], [9.634, 8.714, 18.286], [7.442, 7.46, 16.149], [10.566, 1.681, 20.16], [7.236, 1.499, 15.461], [10.047, 1.771, 13.77]]}, "run_times": ["melt and quench of 2 cells with the learned potential PET-MAD, 64 runs (167 atoms): 2,553 to 7,236 s each on 4 vCPUs (AMD EPYC, Intel Xeon).", "r²SCAN relaxation, 128 runs (167 atoms): 514 to 8,829 s each on 16 vCPUs (AMD EPYC, Intel Xeon).", "HSE06 single point, 4 runs (167 atoms): 463 to 1,348 s each on 16 vCPUs (AMD EPYC, Intel Xeon)."]}